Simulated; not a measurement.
{"formula": "C8H9F8N4NiP", "space_group": "C2/c", "property": "band gap", "method": {"name": "HSE06, without phonons or spin–orbit coupling", "program": "dft", "known_error": "In our tests on 44 magnetic insulators of 3d metals, HSE06 missed the measured gap, mostly an edge of absorption, by 0.7 eV on average, and was usually too wide."}, "notes": ["Whether the gap is direct is judged in the zone of the magnetic cell, which is twice as large as the crystal's primitive cell and folds its bands.", "Excitations within a partly filled d shell can absorb light far below this gap.", "The remaining notes are on the crystal's structure and ground state.", "r²SCAN+rVV10 can choose the wrong magnetic order, or give one to a crystal that really has none."], "caution": "The crystal's structure or ground state is in some doubt; see the notes after the results.", "values": {"band_gap_eV": 3.92, "gap_type": "indirect, but nearly direct", "least_direct_gap_eV": 3.95}, "structure": {"cell": {"a": 9.93, "b": 9.668, "c": 12.109, "beta": 100.53}, "sites": [["Ni", "4a", 0, 0, 0], ["C", "8f", 0.1638, 0.2528, 0.0723], ["C", "8f", 0.1869, 0.1947, 0.4039], ["C", "8f", 0.2108, 0.2079, 0.5944], ["C", "8f", 0.2349, 0.1481, 0.9247], ["P", "4e", 0, 0.5523, 0.25], ["N", "8f", 0.1474, 0.1519, 0.498], ["N", "8f", 0.1485, 0.1505, 0.9971], ["H", "4e", 0, -0.0026, 0.25], ["H", "8f", 0.0941, 0.2571, 0.1311], ["H", "8f", 0.1367, 0.1508, 0.3251], ["H", "8f", 0.1788, 0.1744, 0.6705], ["H", "8f", 0.225, 0.0661, 0.8629], ["F", "4e", 0, 0.3834, 0.25], ["F", "4e", 0, 0.7197, 0.25], ["F", "8f", 0.0085, 0.4489, 0.8842], ["F", "8f", 0.0465, 0.0052, 0.1716], ["F", "8f", 0.1656, 0.4486, 0.7679]], "relaxed_in": "r²SCAN+rVV10", "starting_structure": "a measured one from the Crystallography Open Database"}, "ground_state": {"method": "r²SCAN+rVV10", "program": "dft", "energy_above_hull_meV_per_atom": 179, "band_gap_eV": 2.38, "magnetic_order": "antiferromagnetic"}, "notes_on_the_results": {"notes": ["The remaining notes are on the crystal's structure and ground state.", "Its volume ends 7% smaller than in the measured structure from which it began."]}, "run_times": {"this_property": ["HSE06 single point with band energies (124 atoms, 6 k-points, bands at 3 k-points, spin-polarised): 90 s on 32 vCPUs (AMD EPYC)."]}}